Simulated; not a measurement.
{"formula": "PdZrF6", "space_group": "Fm-3m", "property": "altermagnetism and spin splitting", "method": {"name": "r²SCAN", "program": "dft", "known_error": "Its classing of a given order agreed with a second analysis for all 137 antiferromagnets in our tests, so it is as sure as the calculated order and structure."}, "notes": ["In the calculated order, spins are opposed in half of the Pd–Pd pairs at 5.90 Å and in all at 8.35 Å. The real crystal's pattern can be another.", "The remaining notes are on the crystal's structure and ground state.", "r²SCAN can choose the wrong magnetic order, or give one to a crystal that really has none."], "caution": "The crystal's structure or ground state is in some doubt; see the notes after the results.", "structure": {"cell": {"a": 8.348}, "sites": [["Pd", "4a", 0, 0, 0], ["Zr", "4b", 0.5, 0.5, 0.5], ["F", "24e", 0.2591, 0, 0]], "relaxed_in": "r²SCAN", "starting_structure": "a calculated one from the Alexandria database"}, "values": {"is_altermagnet": false, "largest_spin_moment_within_a_sphere_μB": 1.48}, "ground_state": {"method": "r²SCAN", "program": "dft", "energy_above_hull_meV_per_atom": 46, "magnetic_order": "antiferromagnetic"}, "notes_on_the_results": {"notes": ["It isn't an altermagnet, since a translation takes one spin's atoms to the other's, which makes the two spins' bands the same at every k-point. None of the orders that were searched is one.", "The remaining notes are on the crystal's structure and ground state.", "Another structure of this formula, one from the Materials Project in space group R-3, lies 6 meV per atom below the crystal.", "Without a U, the gap in r²SCAN of a compound with moments on an open d shell can be several times too narrow."]}}